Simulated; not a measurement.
{"formula": "Mn2RuIr6", "space_group": "P-1", "property": "Mössbauer parameters", "of": {"nucleus": "193Ir"}, "method": {"name": "r²SCAN", "program": "dft", "known_error": "These runs use the DFT code's usual PAW data, as the ground state did."}, "notes": ["The hyperfine field rests on the calculated magnetic order, leaves out its orbital and dipolar parts, which can be as large, and isn't given as a value. It has hardly been tested at this nucleus, and may be several times off.", "Spin–orbit coupling is left out, which can move the gradients at and beside Ir. In our tests it moved some heavy elements' by next to nothing, and Bi's in Bi₂Se₃ by over half.", "The gradients are those of the magnetic state, whose order, uneven filling of the orbitals or slight distortion can give a site a gradient or an asymmetry that the structure's symmetry forbids.", "Where the asymmetry is near 1, the signs and Vzz's axis say little.", "The remaining notes are on the crystal's structure and ground state.", "r²SCAN can give a metal moments that are too large, or that the real one lacks, and can choose the wrong order."], "structure": {"cell": {"a": 4.686, "b": 4.685, "c": 6.754, "alpha": 83.44, "beta": 76.39, "gamma": 60.29}, "sites": [["Mn", "2i", 0.4395, 0.6748, 0.6666], ["Ru", "1a", 0, 0, 0], ["Ir", "2i", 0.1132, 0.3366, 0.6671], ["Ir", "2i", 0.2242, 1.0013, 0.335], ["Ir", "2i", 0.3347, 0.3336, 0.9965]], "relaxed_in": "r²SCAN", "starting_structure": "a calculated one from the Alexandria database"}, "values": {"sites": {"Ir1": {"isomer_shift_mm_per_s": 0.44, "quadrupole_splitting_mm_per_s": 0.55, "Vzz_1e21_V_per_m2": 3.43, "asymmetry": 0.48, "Vzz_axis": "at 59° to its shortest bond (to Ir)", "contact_hyperfine_field_T": null}, "Ir2": {"isomer_shift_mm_per_s": 0.44, "quadrupole_splitting_mm_per_s": -0.54, "Vzz_1e21_V_per_m2": -3.4, "asymmetry": 0.49, "Vzz_axis": "towards a neighbouring Ir", "contact_hyperfine_field_T": null}, "Ir3": {"isomer_shift_mm_per_s": 0.5, "quadrupole_splitting_mm_per_s": -0.74, "Vzz_1e21_V_per_m2": -4.2, "asymmetry": 0.93, "Vzz_axis": "along its bonds to Ir and Ru", "contact_hyperfine_field_T": null}}, "mean_isomer_shift_mm_per_s": 0.46}, "ground_state": {"method": "r²SCAN", "program": "dft", "energy_above_hull_meV_per_atom": 84, "magnetic_order": "antiferromagnetic"}, "notes_on_the_results": {"notes": ["The parameters are for atoms at rest. Velocities are for the γ ray of 73 keV. The splitting has the sign of eQVzz, for the ground level's tabulated quadrupole moment Q of +751 mb (Stone, IAEA, INDC(NDS)-0833, 2021). A site's number counts its element's sites in the structure's order.", "At Ir1 the calculation gives a contact hyperfine field of size 21.9 T.", "At Ir2 the calculation gives a contact hyperfine field of size 7.9 T.", "At Ir3 the calculation gives a contact hyperfine field of size 30.5 T.", "By Löwdin's projections in the DFT code, Ir1's d orbitals hold 7.92 electrons, and dxy + dx²−y² − (dxz + dyz)/2 − dz² is +0.05, with z along the axis of Vzz; Ir2's d orbitals hold 7.92 electrons, and dxy + dx²−y² − (dxz + dyz)/2 − dz² is +0.09, with z along the axis of Vzz; Ir3's d orbitals hold 7.88 electrons, and dxy + dx²−y² − (dxz + dyz)/2 − dz² is −0.03, with z along the axis of Vzz. These counts move charge from anions to cations, so they compare only between sites with like neighbours, and to about 0.03 electron. A positive imbalance makes Vzz more positive, but uneven p orbitals, which aren't counted, often outweigh it.", "The isomer shift is against Ir metal, from the density at the nucleus by a straight line that is fitted to the measured shifts of 7 sites. So few sites make the known error itself unsure, and five of them are complex ions, which we calculated in salts of our own choice."]}, "run_times": {"this_property": ["r²SCAN single point with electric field gradients (18 atoms, 768 k-points, spin-polarised): 3.6 min on 60 vCPUs (Intel Xeon).", "r²SCAN single point with electric field gradients on a coarser k-mesh as a check (18 atoms, 378 k-points, spin-polarised): 2.2 min on 16 vCPUs (Intel Xeon).", "r²SCAN single point (18 atoms, 480 k-points, spin-polarised): 2.0 min on 16 vCPUs (AMD EPYC).", "Together these used 4.7 vCPU-hours."]}}